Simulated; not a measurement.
{"step": "CH3CHC(O)CHCHCHCH* + O* → CH3CHC(O)CHCHCHC* + OH*", "face": "Ir(111)", "about": "Part of a network of reactions for the thermal atomic layer deposition of Ir on itself. The slab was cut from the crystal at rev-vdW-DF2's lattice (a = 3.859 Å), and is 11.1 Å thick, with its lowest 67% of atoms held. In rev-vdW-DF2's tests of this slab with Cl, CO and an adatom, a finer k-mesh than the energies' moved an energy of adsorption by up to 0.02 eV (1.0%), a wider cell (where the site was the same) by 0.05 eV (2.3%), and more held layers by 0.06 eV (2.9%), where the percentages are of those energies' mean size.", "method": "Plane-wave PAW DFT in our DFT code. rev-vdW-DF2 made the structures and vibrations, from starts that learned potentials proposed, and r²SCAN+rVV10, optB88-vdW and RPBE are single points on those structures. optB88-vdW is close kin to rev-vdW-DF2, so their agreement shows little, and RPBE has no dispersion, so it binds large fragments too weakly. A star marks what is adsorbed. Each fragment is alone in its cell on a clean face, where a film that grows is crowded and rough. Energies are electronic, with no zero-point energy unless they say so. The slab is Ir96, with its lowest 64 atoms held, in a cell of 1.03 nm² by 27.5 Å, with a dipole correction. Its k-mesh is 2×2 shifted for structures and 3×3 shifted for energies, which are extrapolated from a Gaussian smearing of 0.2 eV. Each energy had a search for lower electronic states. rev-vdW-DF2's also tested for a magnet, and the other methods have spin only where it found one. Wavenumbers are with the slab held still, so by the reduced mass the stretch of a bond to one of its atoms is too low, by up to about half where that atom is much the lighter. Reactants and products are each at their lowest found, and apart, from runs that aren't among those timed here. Atoms count as bonded within 1.22 times the sum of their covalent radii plus 0.1 Å, and hollows of different stacking aren't told apart.", "search": "The learned potential PET-MAD began 18 scans and 40 guesses with the bonds half made, and refined the lowest, which it also tried at 24 other places. Another learned potential climbed from 32 copies of the lowest tops. DFT tried 2 of the lowest paths, and a lower one may exist. Moves between sites and conformers are taken to be faster than the step. One calculator jumped between all these structures, which is the likely cause of any warning on its trajectory's energy.", "known_errors": ["Against 15 barriers of small molecules on Ru, Rh, Ir and NiAl, derived from measurements (three are those of functionals that match molecular beams, one of them RPBE), the mean absolute error was 0.41 eV (46% of the mean size) in rev-vdW-DF2, 0.50 (55%) in r²SCAN+rVV10, 0.35 (39%) in optB88-vdW and 0.16 (18%) in RPBE. On average rev-vdW-DF2 put the 7 from the gas 0.56 eV (77%) too low, the 5 splittings on the surface 0.29 eV (31%) too low and the 3 recombinations 0.28 eV (22%) too high. In rev-vdW-DF2, 29 differences between them of over 0.2 eV (0.87 on average) were 58% off, and 86% had the right sign. So rev-vdW-DF2 missed our pass mark (0.2 eV and 25%, with differences under 50% off and 85% right in sign). RPBE met it. Trends between faces are barely tested. No measured case had a halogen, a precursor or a large ligand, or was on Mo or a silicide.", "A random 162 steps were searched again on PET-MAD alone, about three times as hard and from another seed. In rev-vdW-DF2 its top was over 0.1 eV lower (about 14% of a typical barrier) in 24, and that much higher in 11. Only 10 of the lower ones were converged saddles that lead to the products, and those were at most 0.5 eV lower.", "As a test of the program alone, VASP made r²SCAN+rVV10 single points on the same structures for 1099 steps of smaller fragments without spin. Its barriers differed from our DFT code's by a mean 0.004 eV (0.6% of their mean size), and by at most 0.03."], "outcome": "The top is a saddle that was converged on DFT's forces, with a negative curvature along its mode. DFT relaxations from its two sides gave the structures before and after it. Those could stop at 0.05 eV/Å, so either may be a shelf and no true minimum.", "top_above_the_reactants_eV": {"rev-vdW-DF2": 1.43, "r²SCAN+rVV10": 1.48, "optB88-vdW": 1.48, "RPBE": 1.45, "range": "0.05 eV, 3% of their mean size (0.05 eV without RPBE)"}, "reaction_energy_eV": {"rev-vdW-DF2": 0.28, "r²SCAN+rVV10": 0.23, "optB88-vdW": 0.3, "RPBE": 0.21, "range": "0.09 eV, 35% of their mean size (0.07 eV without RPBE)", "signs": "agree"}, "rates": {"about": "By transition-state theory, at kT/h over the highest in free energy of the top and the two sides, with no tunnelling, diffusion or count of equivalent paths. Where two fragments meet, a constant is per site, and is to be multiplied by both coverages. The adsorbate's atoms vibrate harmonically on a rigid slab, with imaginary modes and those under 50 cm⁻¹ raised to that, which understates the entropy of what is loosely bound.", "°C": [200, 300, 400], "forward": {"rev-vdW-DF2_zero_point_change_to_the_top_eV": -0.16, "rev-vdW-DF2_prefactor_over_the_top_at_300_°C_per_s": "3.9e+13", "log10_rate_constant_per_s": {"rev-vdW-DF2": [0.0, 2.5, 4.2], "r²SCAN+rVV10": [-0.6, 2.0, 3.8], "optB88-vdW": [-0.5, 2.0, 3.8], "RPBE": [-0.3, 2.2, 4.0], "range": [0.6, 0.5, 0.4], "range_without_RPBE": [0.6, 0.5, 0.4]}}, "backward": {"rev-vdW-DF2_zero_point_change_to_the_top_eV": -0.16, "rev-vdW-DF2_prefactor_over_the_top_at_300_°C_per_s": "7.9e+12", "log10_rate_constant_per_s": {"rev-vdW-DF2": [2.4, 4.3, 5.6], "r²SCAN+rVV10": [1.3, 3.3, 4.8], "optB88-vdW": [2.0, 3.9, 5.3], "RPBE": [1.3, 3.4, 4.8], "range": [1.1, 1.0, 0.8], "range_without_RPBE": [1.1, 1.0, 0.8]}}}, "in_rev-vdW-DF2": {"apart": {"CH3CHC(O)CHCHCHCH*": "C to 2 Ir; C to 1 Ir (×4); O to 1 Ir", "O*": "O to 3 Ir", "CH3CHC(O)CHCHCHC*": "C to 3 Ir; C to 1 Ir (×4); O to 1 Ir", "OH*": "O to 2 Ir"}, "along_the_path": {"before": {"eV_against_the_top_on_the_structures_mesh": -1.24, "parting_C1–H2_Å": 1.1, "forming_H2–O17_Å": 2.34, "bonded": "C to 2 Ir; C to 1 Ir (×3); O to 1 Ir; O to 3 Ir"}, "top": {"eV_against_the_top_on_the_structures_mesh": 0.0, "parting_C1–H2_Å": 1.39, "forming_H2–O17_Å": 1.25, "bonded": "C to 3 Ir; C to 1 Ir (×3); O to 1 Ir; O to 2 Ir"}, "after": {"eV_against_the_top_on_the_structures_mesh": -0.74, "parting_C1–H2_Å": 2.29, "forming_H2–O17_Å": 0.98, "bonded": "C to 3 Ir; C to 1 Ir (×3); O to 1 Ir; O to 2 Ir"}}, "at_the_top": {"bonds_to_the_slab_Å": {"C1–Ir(s)": [2.0, 2.23, 2.33], "C3–Ir(s)": [2.17], "C7–Ir(s)": [2.15], "O10–Ir(s)": [2.12], "C11–Ir(s)": [2.17], "O17–Ir(s)": [2.04, 2.17]}, "own_bonds_Å": {"C1–H2": 1.39, "C1–C3": 1.45, "C3–C5": 1.45, "C5–C7": 1.44, "C7–C9": 1.47, "C9–O10": 1.3, "C9–C11": 1.47, "C11–C13": 1.51, "H2–O17": 1.25}, "bader_charge_e": -1.23, "bader_charges_e": {"C1": -0.45, "C3": -0.08, "C5": -0.05, "C7": -0.1, "C9": 0.7, "O10": -1.05, "C11": -0.08, "C13": 0.03, "O17": -0.83}, "work_function_eV": {"clean": 5.75, "with_it": 4.72}, "d_band_centre_of_the_bonded_atoms_when_clean_eV": -2.13, "largest_move_of_a_slab_atom_Å": 0.14, "wavenumbers_cm-1": "1589i 76 100 165 209 230 242 248 264 282 312 335 372 390 449 449 472 511 523 607 648 682 823 843 869 875 910 948 976 1006 1026 1050 1118 1128 1184 1245 1298 1315 1339 1354 1374 1399 1411 1421 2896 2948 2985 2993 3017 3032 3036", "structure_Å": "C1 0.00 0.00 1.52; H2 -0.58 1.18 1.99; C3 0.03 -1.31 2.16; H4 -0.82 -1.62 2.77; C5 1.23 -2.13 2.23; H6 1.09 -3.17 2.54; C7 2.57 -1.62 2.17; H8 2.73 -0.59 2.48; C9 3.76 -2.49 2.19; O10 3.65 -3.79 2.13; C11 5.09 -1.87 2.28; H12 5.03 -0.83 2.63; C13 6.16 -2.67 2.99; H14 5.93 -2.73 4.07; H15 7.14 -2.19 2.87; H16 6.23 -3.70 2.61; O17 -1.24 2.16 1.59; Ir(s) -1.62 0.60 0.13; Ir(s) -0.25 -1.81 0.07; Ir(s) 1.19 0.66 0.06; Ir(s) 2.52 -1.70 0.02; Ir(s) 3.85 -4.11 0.05; Ir(s) 5.28 -1.73 0.12; Ir(s) -0.19 3.01 0.06"}}, "run_times": ["a search for a fragment's poses with the learned potential PET-MAD (112 atoms): 935 s on 16 vCPUs (AMD EPYC).", "a search for a step's saddles with the learned potential PET-MAD (113 atoms): 2,665 s on 16 vCPUs (AMD EPYC).", "rev-vdW-DF2 search for a saddle and its ends in our DFT code, with the learned potential PET-MAD choosing the steps (113 atoms): 2,104 s on 16 vCPUs (Intel Xeon).", "rev-vdW-DF2 relaxation of a slab in our DFT code (96 atoms): 58 s on 16 vCPUs (AMD EPYC).", "rev-vdW-DF2 single point on a slab in our DFT code, with a search for lower electronic states, 3 runs (96 to 113 atoms): 30 to 708 s each on 16 vCPUs (AMD EPYC, Intel Xeon).", "r²SCAN+rVV10 single point on a slab in our DFT code, with a search for lower electronic states, 2 runs (96 to 113 atoms): 206 to 337 s each on 16 vCPUs (AMD EPYC).", "optB88-vdW single point on a slab in our DFT code, with a search for lower electronic states, 2 runs (96 to 113 atoms): 52 to 114 s each on 16 vCPUs (AMD EPYC).", "RPBE single point on a slab in our DFT code, with a search for lower electronic states, 2 runs (96 to 113 atoms): 39 to 89 s each on 16 vCPUs (AMD EPYC).", "searches for saddles and their ends with a learned potential, and not DFT (113 atoms): 17 s on one shared H100.", "rev-vdW-DF2 force constants of an adsorbate by finite differences in our DFT code, 3 runs (113 atoms): 983 to 3,299 s each on 16 vCPUs (AMD EPYC, Intel Xeon)."]}